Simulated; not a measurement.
{"formula": "BaSn2S3", "space_group": "Pm", "property": "Mössbauer parameters", "of": {"nucleus": "119Sn"}, "method": {"name": "r²SCAN+rVV10", "program": "dft", "known_error": "In our tests its isomer shifts missed 27 measured ones by 0.12 mm/s on average, and its splittings were typically a quarter off, and too large for tin(II)."}, "notes": ["The parameters are for atoms at rest. Velocities are for the γ ray of 23.87 keV. The splitting has the sign of eQVzz, for the excited level's tabulated quadrupole moment Q of −132 mb (Stone, IAEA, INDC(NDS)-0833, 2021). A site's number counts its element's sites in the structure's order.", "The isomer shift is against CaSnO₃ or SnO₂, from the density at the nucleus by a straight line that is fitted to the measured shifts of 27 sites. How well it ranks similar crystals hasn't been tested.", "Spin–orbit coupling is left out, which can move the gradients at and beside Sn. In our tests it moved some heavy elements' by next to nothing, and Bi's in Bi₂Se₃ by over half."], "caution": "The crystal's structure or ground state is in some doubt; see the notes after the results.", "structure": {"cell": {"a": 11.63, "b": 4.198, "c": 13.129, "beta": 90.43}, "sites": [["Ba", "1a", 0, 0, 0], ["Ba", "1a", -0.0002, 0, 0.6709], ["Ba", "1a", 0.0075, 0, 0.3323], ["Ba", "1a", 0.5071, 0, 0.4446], ["Sn", "1a", 0.5109, 0, 0.76], ["Sn", "1a", 0.4917, 0, 0.0986], ["Sn", "1b", 0.2387, 0.5, 0.6049], ["Sn", "1b", 0.2464, 0.5, 0.9254], ["Sn", "1b", 0.2487, 0.5, 0.254], ["Sn", "1b", 0.7201, 0.5, 0.8609], ["Sn", "1b", 0.7299, 0.5, 0.1899], ["Sn", "1b", 0.7385, 0.5, 0.5129], ["S", "1a", 0.2368, 0, 0.482], ["S", "1a", 0.2475, 0, 0.1278], ["S", "1a", 0.256, 0, 0.8001], ["S", "1a", 0.7211, 0, 0.6384], ["S", "1a", 0.7266, 0, 0.9836], ["S", "1a", 0.7379, 0, 0.3176], ["S", "1b", 0.4546, 0.5, 0.6308], ["S", "1b", 0.4553, 0.5, 0.9653], ["S", "1b", 0.4564, 0.5, 0.2767], ["S", "1b", 0.9365, 0.5, 0.8333], ["S", "1b", 0.9482, 0.5, 0.1666], ["S", "1b", 0.9497, 0.5, 0.5022]], "relaxed_in": "r²SCAN+rVV10", "starting_structure": "a calculated one from the Alexandria database"}, "values": {"sites": {"Sn1": {"isomer_shift_mm_per_s": 3.72, "quadrupole_splitting_mm_per_s": 0.29, "Vzz_1e21_V_per_m2": -3.5, "asymmetry": 0.29, "Vzz_axis": "at 50° to its shortest bond (to S)"}, "Sn2": {"isomer_shift_mm_per_s": 3.78, "quadrupole_splitting_mm_per_s": -0.44, "Vzz_1e21_V_per_m2": 4.92, "asymmetry": 0.74, "Vzz_axis": "at 73° to its shortest bond (to S)"}, "Sn3": {"isomer_shift_mm_per_s": 2.99, "quadrupole_splitting_mm_per_s": 1.4, "Vzz_1e21_V_per_m2": -16.7, "asymmetry": 0.28, "Vzz_axis": "at 34° to its shortest bond (to S)"}, "Sn4": {"isomer_shift_mm_per_s": 2.95, "quadrupole_splitting_mm_per_s": 1.81, "Vzz_1e21_V_per_m2": -21.8, "asymmetry": 0.06, "Vzz_axis": "at 27° to its shortest bond (to S)"}, "Sn5": {"isomer_shift_mm_per_s": 2.86, "quadrupole_splitting_mm_per_s": 2.19, "Vzz_1e21_V_per_m2": -26.5, "asymmetry": 0.02, "Vzz_axis": "at 23° to its shortest bond (to S)"}, "Sn6": {"isomer_shift_mm_per_s": 2.94, "quadrupole_splitting_mm_per_s": 1.2, "Vzz_1e21_V_per_m2": -14.2, "asymmetry": 0.35, "Vzz_axis": "at 39° to its shortest bond (to S)"}, "Sn7": {"isomer_shift_mm_per_s": 3.21, "quadrupole_splitting_mm_per_s": 1.13, "Vzz_1e21_V_per_m2": -13.7, "asymmetry": 0.11, "Vzz_axis": "at 31° to its shortest bond (to S)"}, "Sn8": {"isomer_shift_mm_per_s": 2.94, "quadrupole_splitting_mm_per_s": 1.85, "Vzz_1e21_V_per_m2": -22.3, "asymmetry": 0.11, "Vzz_axis": "at 23° to its shortest bond (to S)"}}, "mean_isomer_shift_mm_per_s": 3.17}, "ground_state": {"method": "r²SCAN+rVV10", "program": "dft", "energy_above_hull_meV_per_atom": 53, "magnetic_order": "none"}, "notes_on_the_results": {"notes": ["By Löwdin's projections, Sn4's valence shell holds 1.64 s and 1.89 p electrons, of which the p orbital along the axis of Vzz holds 0.77 electrons, and the two across it 0.56 each on average; Sn5's valence shell holds 1.61 s and 1.91 p electrons, of which the p orbital along the axis of Vzz holds 0.79 electrons, and the two across it 0.56 each on average; Sn8's valence shell holds 1.59 s and 1.88 p electrons, of which the p orbital along the axis of Vzz holds 0.75 electrons, and the two across it 0.56 each on average. These counts move charge from anions to cations, so they compare only between sites with like neighbours, and to about 0.03 electron. In our tests such counts followed large changes of a gradient, but not always those of about 10%. In a few test crystals an s electron was worth about +3.6 mm/s of shift, and a p electron −0.4.", "The remaining notes are on the crystal's structure and ground state.", "The crystal lies 53 meV per atom above another structure of this formula, a measured one (COD 2106925) in space group P2_1/m.", "At its size, the gap in r²SCAN+rVV10 is typically 20 to 40% too narrow, by our tests, and can be under half the real one."]}, "run_times": {"this_property": ["r²SCAN+rVV10 single point with electric field gradients (24 atoms, 72 k-points): 26 s on 16 vCPUs (AMD EPYC).", "r²SCAN+rVV10 single point (24 atoms, 72 k-points): 31 s on 16 vCPUs (AMD EPYC).", "Together these used 15 vCPU-minutes."]}}